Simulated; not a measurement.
{"formula": "Cs2NaVCl6", "space_group": "Fm-3m", "property": "magnetocrystalline anisotropy and orbital moments", "method": {"name": "r²SCAN with spin–orbit coupling, by second variation with a local stand-in for r²SCAN's exchange–correlation kernel in the spins' response", "program": "dft", "known_error": "On insulators with first-row d³ or high-spin d⁵ ions in our tests, it missed the measured anisotropy by up to 0.35 meV per magnetic atom."}, "notes": ["These values belong to the calculated collinear order, which may well not be the real one, and another order would have others.", "The finest k-mesh has 1,000 points, with 151 empty bands and a smearing of 0.1 eV.", "By its cubic symmetry the crystal has no anisotropy of second order.", "The remaining notes are on the crystal's structure and ground state.", "In our tests on five chlorides and bromides, the gap in r²SCAN with a U was up to 1.5 eV too narrow.", "r²SCAN+U+rVV10 can choose the wrong magnetic order, or give one to a crystal that really has none."], "caution": "Some of these results are doubtful; see the notes after them.", "structure": {"cell": {"a": 10.259}, "sites": [["Cs", "8c", 0.25, 0.25, 0.25], ["Na", "4a", 0, 0, 0], ["V", "4b", 0.5, 0.5, 0.5], ["Cl", "24e", 0.2664, 0, 0]], "relaxed_in": "r²SCAN+U+rVV10 (U = 1 eV on V)", "starting_structure": "a measured one from the Crystallography Open Database"}, "values": {"anisotropy_constant_MJ_per_m3": null}, "ground_state": {"method": "r²SCAN+U+rVV10", "program": "dft", "energy_above_hull_meV_per_atom": 0, "magnetic_order": "ferromagnetic", "kind_of_order_is_decided_in_this_method": false}, "notes_on_the_results": {"notes": ["The cell in which it was calculated lacks the crystal's cubic symmetry, so the constant below is only that cell's error, and isn't given as a value.", "None of the figures below is given as a value, since r²SCAN loses the gap that the crystal has in its ground state.", "Spin–orbit coupling is added to the collinear state by second variation. In r²SCAN the spin moments within atomic spheres are V 1.78 μB. This calculation leaves out the U, so its moments and gap differ from the ground state's. The net spin moment gives μ₀M = 0.09 T.", "The spins come out lying in the plane at right angles to [111]. Along [111] they cost 0.0098 meV per magnetic atom more, so K = −0.0058 MJ/m³, to within about 0.0018 from the k-points and their smearing. The order has less symmetry than the crystal, and these directions are for one of its domains.", "Orbital moments within atomic spheres, in second variation, with the spins along [111] and then along [1 −1 0], and positive where parallel to the atom's spin: V −0.104 and −0.105 μB.", "The remaining notes are on the crystal's structure and ground state.", "The magnetic order is undecided, since the lowest states are too close to rank with confidence. The spins lie 7.3 Å or more apart and hardly couple, so they would be paramagnetic at all but the lowest temperatures.", "The gap depends on the order: in r²SCAN+U+rVV10 and on the same k-points, another state, with opposed spins and no net moment, has a gap that is 0.11 eV wider."]}, "run_times": {"this_property": ["r²SCAN single point with force-theorem magnetic anisotropy, 2 runs (10 atoms, spin-polarised): 35 s (50 k-points) and 47 s (5×5×5 k-mesh) on 4 vCPUs (AMD EPYC).", "r²SCAN single point with force-theorem magnetic anisotropy (10 atoms, 5×5×5 k-mesh, 10×10×10 k-mesh for the non-self-consistent bands, spin-polarised): 60 s on 16 vCPUs (AMD EPYC).", "pymatgen, Ewald sums of magnetic dipoles: 2 s on 4 vCPUs (AMD EPYC).", "Together these used 22 vCPU-minutes."]}}